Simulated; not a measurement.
{"guest": "Sn", "face": "Al₃Ta(110)", "about": "Sn in place of Al, from the face inwards. That bears on whether it gathers at the face of a growing film of Al3Ta, or is buried in it. The face was cut from the crystal with a = 3.85, c = 8.55 Å, with Al outermost.", "method": "Plane-wave PAW DFT in VASP 6.6.1, with its usual datasets at 450 eV. rev-vdW-DF2 made the structures, from the proposals of the learned potential PET-MAD. RPBE, BEEF-vdW and r²SCAN+rVV10 are single points on those, with all lengths scaled to each one's own lattice. The face is an ideal one, in a small cell with no other defect, and energies are electronic unless they say otherwise. The slab is Al42Ta12, 10.8 Å thick with its lowest 18 atoms held, in a cell of 0.70 nm² by 24.4 Å. Its k-mesh is 3×3 for structures and 4×4 shifted for energies, which are extrapolated from a Gaussian smearing of 0.2 eV, and have a dipole correction. The slab's runs have no spin, and each state was tested for a magnet from one start in rev-vdW-DF2. Against rev-vdW-DF2's, lengths are +0.9% in RPBE, +0.2% in BEEF-vdW, -0.5% in r²SCAN+rVV10. The guest is counted from solid α-Sn, and the atom that it replaces from solid Al, which needn't be in equilibrium with this compound.", "search": "One Al atom was replaced in each of 4 of its planes, which belong to 2 unlike sublattices. Energies are compared within each. At each site, PET-MAD relaxed 32 starts up to 1.5 Å off the site, and DFT the lowest one or two that stayed within 2.4 Å of it and left the other atoms on theirs. Any structure in which whole planes of the film had slid was set aside, even if lower, since these values are for the unfaulted film. The guest may be lower between the atoms, on top of the face, or where a neighbour has filled the site, none of which is sought here, and nor is any barrier.", "known_errors": ["Our check against measurements, mostly quoted ones, had only lone atoms in pure metals, with no halogen and only two on a lattice site. It added the interstitials' zero-point energies. For the deepest H's energy against the enthalpy of solution in the bulk, in 14 cases (H), rev-vdW-DF2 was off by a mean 0.11 eV (24% of their mean size), and by 21% in the changes between them, which met our mark. The first figure is 42% in RPBE, 52% in BEEF-vdW and 23% in r²SCAN+rVV10. For the face's state against the deepest, beside the enthalpy of segregation, in 15 cases (C, S, Si and H), rev-vdW-DF2 was off by a mean 0.29 eV (23% of their mean size), and by 56% in the changes between them, which missed our mark. The first figure is 25% in RPBE, 25% in BEEF-vdW and 30% in r²SCAN+rVV10. Those on a lattice site were off by 0.70 eV (50%) and 0.75 eV (79%), against measurements that we had marked beforehand as weak.", "In random samples, the differences between a case's states and tops moved by a mean 0.01 eV (1% of their mean size) and at most 0.10 eV, in 174 cases, with two more k-points each way in rev-vdW-DF2. Lone atoms' formation energies then moved by a mean 0.01 eV (1% of their mean size) and at most 0.14 eV, in 171 cases. The Bader charges' grid wasn't tested.", "Our DFT code, a second code with its own datasets, differed on the energies between states and tops by a mean 0.02 eV (1% of their mean size) and at most 0.14 eV, in 122 cases, and in r²SCAN+rVV10 by a mean 0.02 eV (1% of their mean size) and at most 0.15 eV, in 122 cases. It didn't repeat the formation energies.", "On lattice sites, a larger slab moved those differences in rev-vdW-DF2 by a mean 0.11 eV (13% of their mean size) and at most 0.53 eV, in 18 cases, and the formation energies by a mean 0.09 eV (5% of their mean size) and at most 0.59 eV, in 20 cases.", "Between the atoms, a larger slab moved those differences in rev-vdW-DF2 by a mean 0.08 eV (4% of their mean size) and at most 0.37 eV, in 9 cases, and the formation energies by a mean 0.05 eV (4% of their mean size) and at most 0.20 eV, in 9 cases.", "With three times the starts, on the same potential, 1 of 119 states and 1 of 15 tops were new or over 0.05 eV lower."], "sites": [{"site_under_the_outermost_atoms_Å": 0.0, "sublattice": "A", "the_guest_lies": "in the site", "formation_energy_eV": {"rev-vdW-DF2": -0.06, "RPBE": -0.01, "BEEF-vdW": -0.04, "r²SCAN+rVV10": -0.05, "range": "0.05 eV, of values near zero", "signs": "too near zero to tell"}, "energy_over_that_at_5.3_Å_eV": {"rev-vdW-DF2": -1.12, "RPBE": -1.21, "BEEF-vdW": -1.27, "r²SCAN+rVV10": -1.17, "range": "0.15 eV, 13% of their mean size", "signs": "agree"}, "in_rev-vdW-DF2": {"move_off_the_site_Å": 0.39, "height_over_the_clean_face's_outermost_atoms_Å": 0.39, "nearest_neighbours_Å": {"Al": [2.79, 2.79, 2.93, 2.93, 2.95], "Ta": [3.06, 3.07]}, "bader_charge_e": -0.75, "largest_move_of_a_film_atom_Å": 0.08, "it_and_its_neighbours_Å": "Sn 0.00 0.00 0.39; Al -0.02 -2.76 -0.01; Al 0.02 2.76 -0.02; Al 2.14 1.35 -1.08; Al -2.15 -1.35 -1.08; Al 0.00 0.00 -2.56; Ta 2.16 -1.38 -1.29; Ta -2.16 1.38 -1.29"}}, {"site_under_the_outermost_atoms_Å": 1.1, "sublattice": "B", "the_guest_lies": "in the site", "formation_energy_eV": {"rev-vdW-DF2": 0.68, "RPBE": 0.78, "BEEF-vdW": 0.82, "r²SCAN+rVV10": 0.73, "range": "0.14 eV, 19% of their mean size", "signs": "agree"}, "energy_over_that_at_4.0_Å_eV": {"rev-vdW-DF2": -0.66, "RPBE": -0.68, "BEEF-vdW": -0.71, "r²SCAN+rVV10": -0.7, "range": "0.05 eV, 7% of their mean size", "signs": "agree"}, "in_rev-vdW-DF2": {"move_off_the_site_Å": 0.27, "height_over_the_clean_face's_outermost_atoms_Å": -0.78, "nearest_neighbours_Å": {"Ta": [2.77, 2.77, 3.17], "Al": [2.78, 2.78, 2.78, 2.78, 3.16, 3.16, 3.16, 3.16]}, "bader_charge_e": -0.95, "largest_move_of_a_film_atom_Å": 0.13, "it_and_its_neighbours_Å": "Sn 0.00 0.00 -0.78; Ta 0.00 2.73 -1.26; Ta 0.00 -2.73 -1.26; Al -2.26 -1.40 0.04; Al -2.26 1.40 0.04; Al 2.26 -1.40 0.04; Al 2.26 1.40 0.04; Al -2.15 -1.37 -2.64; Al -2.15 1.37 -2.64; Al 2.15 -1.37 -2.64; Al 2.15 1.37 -2.64; Ta 0.00 0.00 -3.95"}}, {"site_under_the_outermost_atoms_Å": 4.0, "sublattice": "B", "the_guest_lies": "in the site", "formation_energy_eV": {"rev-vdW-DF2": 1.34, "RPBE": 1.47, "BEEF-vdW": 1.53, "r²SCAN+rVV10": 1.43, "range": "0.19 eV, 13% of their mean size", "signs": "agree"}, "in_rev-vdW-DF2": {"move_off_the_site_Å": 0.04, "height_over_the_clean_face's_outermost_atoms_Å": -3.93, "nearest_neighbours_Å": {"Ta": [2.75, 2.75, 2.76, 2.77], "Al": [2.91, 2.91, 2.91, 2.91, 2.94, 2.94, 2.94, 2.94]}, "bader_charge_e": -0.72, "largest_move_of_a_film_atom_Å": 0.09, "it_and_its_neighbours_Å": "Sn 0.00 0.00 -3.93; Ta 0.00 2.75 -3.95; Ta 0.00 -2.75 -3.95; Ta 0.00 0.00 -1.17; Ta 0.00 0.00 -6.69; Al 2.18 1.38 -2.58; Al 2.18 -1.38 -2.58; Al -2.18 1.38 -2.58; Al -2.18 -1.38 -2.58; Al 2.18 -1.38 -5.35; Al 2.18 1.38 -5.35; Al -2.18 -1.38 -5.35; Al -2.18 1.38 -5.35"}}, {"site_under_the_outermost_atoms_Å": 5.3, "sublattice": "A", "the_guest_lies": "in the site", "formation_energy_eV": {"rev-vdW-DF2": 1.06, "RPBE": 1.19, "BEEF-vdW": 1.24, "r²SCAN+rVV10": 1.13, "range": "0.18 eV, 16% of their mean size", "signs": "agree"}, "in_rev-vdW-DF2": {"move_off_the_site_Å": 0.05, "height_over_the_clean_face's_outermost_atoms_Å": -5.29, "nearest_neighbours_Å": {"Al": [2.77, 2.78, 2.79, 2.79, 2.96, 2.96, 2.97, 2.97], "Ta": [2.89, 2.89, 2.9, 2.9]}, "bader_charge_e": -1.01, "largest_move_of_a_film_atom_Å": 0.13, "it_and_its_neighbours_Å": "Sn 0.00 0.00 -5.29; Al 0.00 0.00 -8.07; Al 0.00 0.00 -2.51; Al 0.00 -2.79 -5.32; Al 0.00 2.79 -5.32; Ta 2.16 -1.37 -3.93; Ta -2.16 1.37 -3.93; Ta 2.16 1.37 -6.66; Ta -2.16 -1.37 -6.66; Al -2.22 -1.38 -3.91; Al 2.22 1.38 -3.91; Al -2.22 1.38 -6.70; Al 2.22 -1.38 -6.70"}}], "run_times": ["rev-vdW-DF2 single points on a crystal at several volumes in VASP, 3 runs (1 to 4 atoms): 364 to 444 s each on 16 vCPUs (AMD EPYC).", "RPBE single points on a crystal at several volumes in VASP, 3 runs (1 to 4 atoms): 19 to 73 s each on 16 vCPUs (AMD EPYC, Intel Xeon).", "BEEF-vdW single points on a crystal at several volumes in VASP, 3 runs (1 to 4 atoms): 347 to 571 s each on 16 vCPUs (AMD EPYC, Intel Xeon).", "r²SCAN+rVV10 single points on a crystal at several volumes in VASP, 3 runs (1 to 4 atoms): 100 to 303 s each on 16 vCPUs (AMD EPYC).", "a search with the learned potential PET-MAD, 5 runs (54 atoms): 35 to 72 s each on 16 vCPUs (AMD EPYC, Intel Xeon).", "rev-vdW-DF2 relaxation of a slab in VASP, with the learned potential PET-MAD choosing the steps, 6 runs (54 atoms): 307 to 553 s each on 16 vCPUs (AMD EPYC).", "rev-vdW-DF2 single point on a slab in VASP, with Bader's charges by critic2, 5 runs (54 atoms): 325 to 697 s each on 16 vCPUs (AMD EPYC).", "RPBE, BEEF-vdW and r²SCAN+rVV10 single points on a slab in VASP, 5 runs (54 atoms): 1,178 to 2,170 s each on 16 vCPUs (AMD EPYC, Intel Xeon).", "rev-vdW-DF2 test for spin in VASP, 5 runs (54 atoms): 566 to 1,067 s each on 16 vCPUs (AMD EPYC, Intel Xeon)."]}